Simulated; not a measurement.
{"formula": "La4Co3O9", "space_group": "Pnma", "property": "effective masses", "method": {"name": "r²SCAN+U without spin–orbit coupling or phonons, as the bare bands' conductivity masses, averaged over each edge's carriers at 300 K", "program": "The DFT code and BoltzTraP2 26.3.1"}, "notes": ["A carrier's mass is the harmonic mean over directions.", "The distance to the next band is the least at one k-point, among the states within 0.1 eV of the edge.", "The moments are held in their order, which a real crystal may have lost at 300 K. Another order, even of nearly the same energy, can halve or double a heavy mass.", "Values are capped at 50 mₑ. A heavier mass is only rough, and the interpolation's noise can make it far too light.", "These masses can depend strongly on the U, and with the same U two codes differed by a quarter in one of our tests. Real carriers in such a crystal may hop as small polarons, which are left out.", "The remaining notes are on the crystal's structure and ground state.", "In our tests on oxides, the gap in r²SCAN with a U missed measured ones by 0.5 eV on average, and was about as often too wide as too narrow.", "r²SCAN+U can choose the wrong magnetic order, or give one to a crystal that really has none."], "caution": "Some of these results are doubtful; see the notes after them.", "values": {"electron_mass_mₑ": 1.9, "electron_masses_by_direction_mₑ": {"along c": 1.2, "along a": 1.4, "along b": 11}, "electron_density_of_states_mass_mₑ": 1.7, "effective_density_of_conduction_states_at_300_K_per_cm3": 5.6e+19, "conduction_bottom_at": "Γ", "distance_to_the_next_conduction_band_of_its_spin_eV": 0.0, "hole_mass_mₑ": 3.3, "hole_masses_by_direction_mₑ": {"along a": 1.4, "along c": 5.3, "along b": "over 50"}, "hole_density_of_states_mass_mₑ": 7.0, "effective_density_of_valence_states_at_300_K_per_cm3": 4.6e+20, "valence_top_at": "Γ", "distance_to_the_next_valence_band_of_its_spin_eV": 0.0}, "structure": {"cell": {"a": 5.471, "b": 28.397, "c": 5.7}, "sites": [["La", "8d", 0.2579, 0.0496, 0.0157], ["La", "8d", 0.2349, 0.1724, 0.9814], ["Co", "4c", 0.2036, 0.25, 0.4422], ["Co", "8d", 0.2489, 0.1102, 0.4993], ["O", "4c", 0.3383, 0.25, 0.1132], ["O", "8d", 0.0147, 0.6187, 0.7377], ["O", "8d", -0.0073, 0.6027, 0.2421], ["O", "8d", 0.2168, 0.6892, 0.0767], ["O", "8d", 0.2616, 0.5305, 0.9313]], "relaxed_in": "r²SCAN+U (U = 2.3 eV on Co)", "starting_structure": "a calculated one from the Materials Project"}, "ground_state": {"method": "r²SCAN+U", "program": "dft", "energy_above_hull_meV_per_atom": 20, "magnetic_order": "antiferromagnetic"}, "notes_on_the_results": {"notes": ["Holes, whose edge lies at Γ: 1.40 mₑ along a, 5.26 along c and 13000 along b, with a harmonic mean of 3.31. Their density-of-states mass, with all bands and valleys, is 6.95 mₑ. Two bands of one spin meet at the edge, to within 5 meV."], "on_the_method": {"known_error": "We have no test on magnets or on bands as narrow as its holes', whose masses depend strongly on the functional and the U, and whose real carriers often hop as small polarons."}}, "run_times": {"this_property": ["r²SCAN+U single point with band energies, 7 runs (64 atoms, 48 k-points, spin-polarised): from 3.6 min (bands at 21 k-points) to 15 min (bands at 160 k-points) on 16 vCPUs (AMD EPYC), summing to 81 min.", "BoltzTraP2, band interpolation and Boltzmann transport (64 atoms, 40 bands, 248 irreducible k-points): 9 s on 4 vCPUs (AMD EPYC).", "Together these used 22 vCPU-hours."]}}